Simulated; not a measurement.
{"formula": "YAuAl2", "space_group": "Cmcm", "property": "optical response and colour of a metal", "method": {"name": "r²SCAN", "program": "dft", "known_error": "In our tests on 21 metals, its reflectance near 633 nm missed the measured one by 4 percentage points in the median, but by 19 to 28 in copper, TiN and AuAl₂, and in an earlier test by 38 in VN."}, "notes": ["The spectrum is that of independent particles, without local fields or spin–orbit coupling. The free electrons' damping isn't calculated, but taken as 0.1 eV. The transitions between bands are smeared by 0.1 eV, and their lifetimes, which would smooth peaks and dips, are left out.", "A reflectance is a flat surface's at normal incidence, and the colour is that of its mirror reflection in daylight. They and ε are means over polarisations. The film is free-standing and has that mean ε, and the sunlight is AM1.5G. The sphere is far smaller than the wavelength, and a value for a range is a mean over photon energy. The dip is the lowest clear local minimum from 390 to 750 nm, and its place is only rough.", "r²SCAN puts the filled d bands of Au too high, so any transitions from them begin too low, in a true metal by some tenths of an eV.", "The lowest plasmon is taken as the first energy at which ε₁ rises through zero with an ε₂ under 2, or under 5 if that zero is sharp. The strongest peak of energy loss can lie far higher. Over 8 eV ε₁ often grazes zero, so the plasmon can be many eV wide, and another zero could have counted. Its energy hasn't been tested against measurement."], "values": {"unscreened_plasma_energy_of_free_electrons_eV": 3.63, "least_unscreened_plasma_energy_over_polarisations_eV": 3.49, "polarisation_of_plasmon_and_onset": "none, as they are those of the mean ε", "lowest_plasmon_eV": 14.42, "interband_onset_eV": null, "reflectance_percent": {"450 nm": 57, "550 nm": 58, "633 nm": 55, "650 nm": 55}, "permittivity_at_633_nm": {"ε1": 7.8, "ε2": 27}, "dip_in_reflectance": {"wavelength_nm": 720, "reflectance_percent": 53}, "interband_ε2": {"0.5 eV": 17, "0.75 eV": 18, "1 eV": 18, "1.25 eV": 30, "1.5 eV": 30, "2 eV": 28, "3 eV": 16, "5 eV": 7.8}, "colour_CIELAB": {"L*": 80, "a*": -2, "b*": 1, "C*": 2}, "sunlight_absorbed_by_an_opaque_piece_percent": 45, "daylight_through_a_10_nm_film_percent": 16, "width_of_hyperbolic_range_eV": 0.0, "absorption_of_a_small_sphere_in_water_um2_per_um3": {"400 to 700 nm": 12, "700 to 1350 nm": 3.8}, "mean_interband_ε2_from_800_to_2500_nm": 23}, "structure": {"cell": {"a": 4.412, "b": 10.305, "c": 6.796}, "sites": [["Y", "4c", 0, 0.0777, 0.25], ["Au", "4c", 0, 0.7907, 0.25], ["Al", "8f", 0, 0.3707, 0.0529]], "relaxed_in": "r²SCAN", "starting_structure": "a calculated one from the Alexandria database"}, "ground_state": {"method": "r²SCAN", "program": "dft", "energy_above_hull_meV_per_atom": 16, "magnetic_order": "none"}, "notes_on_the_results": {"notes": ["The free electrons' plasma energy is 3.63 eV (3.5 along a, 3.8 along b and 3.6 along c). The mean ε₁ first rises through zero at 0.64 eV, but with an ε₂ of 22 that is too damped to count as a plasmon. The lowest zero that is sharp, or has little loss, is the plasmon at 14.42 eV.", "Up to 8 eV, the mean ε₂ of the transitions between bands has local peaks of 34 at 1.4 eV and 5.5 at 6.4 eV. It is already over 1 at 0.3 eV, the lowest energy that is looked at, so no onset is given. A clear window, in which it stays under 1 just above the plasmon, is looked for only where the plasmon lies under 5 eV.", "At 633 nm, depending on the polarisation, it reflects 52% along a, 58% along b and 56% along c, a contrast of 7 points by the unrounded values.", "The absorption of a small sphere of it in water has no strong, clear peak between 0.5 and 5 eV, but rises to 68 μm² per μm³ by 5 eV. The sphere's plasmon needs ε₁ near −3.5 and a small ε₂.", "From 2.58 eV to 3.92 eV, ε₁ is negative for one polarisation and positive for another, and that is the widest of several such stretches. But to count as hyperbolic it has to be larger in size than ε₂ in both, and no such range is 0.05 eV wide. Within that stretch it comes nearest at 3.36 eV, where ε is 3.2 + 15i along a, −5.3 + 10i along b and −5.2 + 14i along c."]}, "run_times": {"this_property": ["r²SCAN single point with independent-particle optics (8 atoms, 480 k-points, 240-point k-mesh for the optics, 94 bands, k·p interpolation between the k-points): 79 s on 4 vCPUs (AMD EPYC)."]}}